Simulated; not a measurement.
{"material": "amorphous Sn₆₆Zn₁₅Ga₁₂Ge₇ oxide", "family": "amorphous oxide semiconductors", "design": {"base": "Sn", "second": "Zn", "second_percent": 15, "third": "Ga", "third_percent": 12, "fourth": "Ge", "fourth_percent": 7}, "nominal_atomic_percent": {"Ga": 4.3, "Ge": 2.51, "O": 64.16, "Sn": 23.66, "Zn": 5.38}, "method": "The learned potential PET-MAD-S 1.6 cooled 6 melts of about 100 atoms (starting temperature 3100 to 3600 K) at 67 to 78 K/ps, with its pressure corrected to DFT's, to 45% of their starting temperature, and then to 300 K in a few ps. r²SCAN+rVV10 then relaxed each glass's atoms and volume at 0 K. Springs kept the hot anions from pairing. So fast a quench leaves more disorder than a real glass has, and the composition may really crystallise or unmix. VASP then calculated the cells in r²SCAN+rVV10 at one k-point, without spin. A cell counts as relaxed if no force is over 0.15 eV/Å. A learned potential proposes how the ions follow a strain or a field, and directions in which it slides are pinned. That can leave one cell's modulus a fifth too high. The moduli are Voigt's averages, an upper bound. Neighbours are counted within 1.32 times the cation's usual distance to its three nearest anions, and their means are over the cations. The mean bond length averages each kind of bond's median. The formation energy is from the elements' crystals and molecules, whose runs had their own cutoff and k-meshes, with no correction. The electrons' responses are plain r²SCAN's. ε∞ is from our DFT code, by perturbation theory on a 3×3×3 mesh, with the cells as VASP had relaxed them. The ions' part of κ is VASP's, with Born charges from a finite field at one k-point. The spectrum is VASP's, of independent electrons on a 3×3×3 mesh, with the empty bands raised by HSE06's shift. Tauc's line is fitted where α is 30,000 to 200,000 per cm, and no gap is given where it ends well below the cells' lowest transitions. The index is at 633 nm, from our DFT code's ε∞, with that spectrum's dispersion.", "check_against_measurements": {"summary": "Against measurements on dense films and bulk glasses of oxides and oxynitrides, this method's mean error, and its root-mean-square error in a change, were: density 1% low and 5% (45 cases); Young's modulus 18% low and 21% (29 cases); index 1% high and 3% (34 cases); dielectric constant κ 3% low and 37% (76 cases); Tauc gap 13% low and 23% (31 cases, and 1 with no value). Over amorphous materials of all sorts, they were 1% high and 2% for 50 bond lengths, and 1% high and 13% for 53 coordination numbers. No formation energy or thermal conductivity was compared. Those cases had ε∞ from VASP's finite field at one k-point, so the index and κ with our DFT code's ε∞ haven't been compared with measurements.", "properties": {"density": {"bar": "met", "least_change_taken_as_resolved": "12%"}, "Young's modulus": {"bar": "missed, with an error in a change of 21% (23% among films), against a bar of 11% and 64% for predicting no change", "least_change_taken_as_resolved": "26%"}, "refractive index": {"bar": "missed, with an error in a change of 4.1% among films, against a bar of 3.5% and 19% for predicting no change", "least_change_taken_as_resolved": "7%"}, "dielectric constant κ": {"bar": "missed, with an error in a change of 37% (45% among films), against a bar of 15% and 90% for predicting no change", "least_change_taken_as_resolved": "57%"}, "mean bond length": {"bar": "missed, with an error in a change of 2.7% among films, against a bar of 2% and 22% for predicting no change", "least_change_taken_as_resolved": "4%"}, "mean coordination number": {"bar": "missed, with an error in a change of 13% (15% among films), against a bar of 10% and 69% for predicting no change", "least_change_taken_as_resolved": "17%"}}}, "density_g_per_cm3": {"mean": 6.174, "standard_error": 0.047, "cells": 6}, "youngs_modulus_gpa": {"mean": 118.959, "standard_error": 5.705, "cells": 4}, "refractive_index": {"mean": 2.091, "standard_error": 0.006, "cells": 4}, "static_dielectric_constant": {"mean": 13.841, "standard_error": 0.3, "cells": 4}, "mean_coordination": {"mean": 5.395, "standard_error": 0.033, "cells": 6}, "mean_bond_length_angstrom": {"mean": 2.023, "standard_error": 0.002, "cells": 6}, "formation_energy_ev_per_atom": {"mean": -1.751, "standard_error": 0.005, "cells": 6}, "reuss_lower_bound_on_youngs_modulus_gpa": 113.54, "neighbours": {"Ga": {"O": {"number": 4.692, "median_distance_angstrom": 1.909}}, "Ge": {"O": {"number": 4.667, "median_distance_angstrom": 1.813}}, "O": {"Ga": {"number": 0.317, "median_distance_angstrom": 1.909}, "Ge": {"number": 0.182, "median_distance_angstrom": 1.813}, "Sn": {"number": 2.117, "median_distance_angstrom": 2.058}, "Zn": {"number": 0.397, "median_distance_angstrom": 2.022}}, "Sn": {"O": {"number": 5.739, "median_distance_angstrom": 2.058}}, "Zn": {"O": {"number": 4.781, "median_distance_angstrom": 2.022}}}, "notes_on_the_results": {"remarks": ["Cell 1 gave no elastic constants. They came out unstable, which this method's noise can cause.", "Cell 2 gave no elastic constants. They came out unstable, which this method's noise can cause.", "HSE06's highest filled and lowest empty levels at Γ, which may be a defect's, lie 2.55, 2.33, 2.39, 2.31 eV apart in the cells. It puts the six levels on each side of the gap 1.17 eV further apart, on average, than r²SCAN does.", "No Tauc gap is given, since the fitted line ends below the cells' lowest transitions.", "The cells' own indices are 2.095, 2.103, 2.076, 2.092, and those cells' mean density is 6.236 g/cm³."]}, "run_times": ["r²SCAN response to a field in our DFT code, 4 runs (98 to 100 atoms): 28 to 42 s each on one H100."]}